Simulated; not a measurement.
{"formula": "SrScPt2Ga2", "space_group": "P-3m1", "property": "relaxed structure and formation energy", "method": {"name": "r²SCAN", "program": "our DFT code", "known_error": "On alloys and other crystals with few anions or none in our tests, it missed measured formation enthalpies by 0.05 eV per atom and volumes by 1.5% on average. Its competing phases and elements may have used any of our builds. Put on one zero, their energies agreed within 0.13 meV per atom in nine of ten, but about one magnetic run in fifty ended in another state."}, "notes": ["A learned potential took the relaxation's first steps, and DFT finished it. No distortion of lower symmetry was looked for, except any that an order of spins or orbitals brings, so the crystal may be unstable against one.", "The values with spin–orbit coupling rest on a further run, with no atom moved. All the others leave it out. In our tests on six compounds, our DFT code and VASP differed by 0.01 eV per atom on average in the coupling's effect on the formation energy.", "The hull is built from a list of measured and predicted phases of these elements, in the same method. Most of those were relaxed by a learned potential and then loosely by DFT, which in a few left the potential's cell as it was.", "In our tests the cohesive energies of 22 transition metals missed by 0.4 eV per atom on average, and a compound carries its elements' errors in proportion.", "The states at the Fermi level are averaged over about 0.1 eV.", "Our list of phases has no other structure of this formula, so none was compared."], "structure": {"cell": {"a": 4.394, "c": 7.407}, "sites": [["Sr", "1a", 0, 0, 0], ["Sc", "1b", 0, 0, 0.5], ["Pt", "2d", "1/3", "2/3", 0.3117], ["Ga", "2d", "1/3", "2/3", 0.6944]], "relaxed_in": "r²SCAN", "before_relaxation": {"source": "a calculated one from the Alexandria database", "space_group": "P-3m1", "cell": {"a": 4.437, "c": 7.404}, "sites": [["Sr", "1a", 0, 0, 0], ["Sc", "1b", 0, 0, 0.5], ["Pt", "2d", "1/3", "2/3", 0.3103], ["Ga", "2d", "1/3", "2/3", 0.6954]]}}, "values": {"formation_energy_eV_per_atom": -1.049, "energy_above_hull_meV_per_atom": 0, "cohesive_energy_eV_per_atom": 4.86, "band_gap_eV": 0.0, "states_at_fermi_level_per_eV_per_atom": 0.55, "unenhanced_sommerfeld_coefficient_mJ_per_K2_per_mol_of_atoms": 1.29, "density_g_per_cm3": 8.88, "volume_Å3_per_atom": 20.64, "magnetic_order": "none", "formation_energy_with_spin_orbit_eV_per_atom": -1.039, "band_gap_with_spin_orbit_eV": 0.0, "states_at_fermi_level_with_spin_orbit_per_eV_per_atom": 0.51, "dimensions_of_bonding": 3, "is_polar": false, "nearest_neighbours_Å": {"Pt–Ga": 2.54, "Sc–Pt": 2.89, "Sr–Ga": 3.4}, "neighbours": {"Sr": "6 Ga at 3.40 Å, 6 Pt at 3.43 Å and 2 Sc at 3.70 Å", "Sc": "6 Pt at 2.89 Å, 6 Ga at 2.92 Å and 2 Sr at 3.70 Å", "Pt": "4 Ga (3 at 2.54 and 1 at 2.83 Å), 3 Sc at 2.89 Å and 3 Sr at 3.43 Å", "Ga": "4 Pt (3 at 2.54 and 1 at 2.83 Å), 3 Sc at 2.92 Å and 3 Sr at 3.40 Å"}, "shortest_distances_of_other_pairs_Å": {"Pt–Pt": 3.77, "Ga–Ga": 3.84}, "lowest_mixture_of_other_formulas": [{"formula": "ScPtGa", "space_group": "Pnma", "share_of_atoms": 0.5, "formation_energy_eV_per_atom": -1.152, "structure_is_from": "the Materials Project"}, {"formula": "SrPtGa", "space_group": "P2_13", "share_of_atoms": 0.5, "formation_energy_eV_per_atom": -0.92, "structure_is_from": "Alexandria"}], "energy_above_that_mixture_meV_per_atom": -13}, "notes_on_the_results": {"notes": ["The formation energy is relative to fcc Sr (ferromagnetic in r²SCAN, unlike the real metal; the moments lower that metal by about 8 meV per Sr atom), hcp Sc (ferromagnetic in r²SCAN, unlike the real metal; the moments lower that metal by about 40 meV per Sc atom), fcc Pt and α-Ga.", "No lower state came from starting with parallel or opposed spins."]}, "run_times": {"relaxation_and_ground_state": ["The learned potential PET-MAD, first guess at the structure, which DFT may not use (6 atoms): 12 s on 4 vCPUs (AMD EPYC).", "Our DFT code, r²SCAN single point, 9 runs: from 6 s (6 atoms, 75 k-points, spin-polarised) to 31 s (12 atoms, 192 k-points, spin-polarised, light settings) on 4 vCPUs (AMD EPYC), summing to 1.9 min.", "Our DFT code, r²SCAN single point, 2 runs (12 atoms, spin-polarised, light settings): 14 s (160 k-points) and 18 s (256 k-points) on 16 vCPUs (AMD EPYC).", "Our DFT code, r²SCAN relaxation (6 atoms, 375 k-points, 5 steps): 13 s on 4 vCPUs (AMD EPYC).", "Our DFT code, r²SCAN single point with band energies (6 atoms, 450 k-points, bands at 237 k-points): 21 s on 4 vCPUs (AMD EPYC).", "Our DFT code, r²SCAN single point with density of states (6 atoms, 196 k-points, 1,568-point k-mesh for the density of states): 11 s on 4 vCPUs (AMD EPYC).", "Our DFT code, r²SCAN+SOC single point with density of states (6 atoms, 196 k-points, 1,568-point k-mesh for the density of states): 18 s on 16 vCPUs (AMD EPYC).", "Together these used 25 vCPU-minutes."]}}